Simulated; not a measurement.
{"formula": "V4Au2CN", "space_group": "P-3m1", "property": "electric field gradients and quadrupole couplings", "method": {"name": "r²SCAN", "program": "dft", "known_error": "These runs use the DFT code's usual PAW data, as the ground state did."}, "notes": ["The gradients are for atoms at rest. Vzz is the tensor's principal value of largest size. A coupling is the size of eQVzz/h, for the isotope's tabulated quadrupole moment Q (Stone, IAEA, INDC(NDS)-0833, 2021). A site's number counts its element's sites in the structure's order.", "Spin–orbit coupling is left out, which can move the gradients at and beside Au. In our tests it moved some heavy elements' by next to nothing, and Bi's in Bi₂Se₃ by over half.", "The gradients are those of the magnetic state, whose order, uneven filling of the orbitals or slight distortion can give a site a gradient or an asymmetry that the structure's symmetry forbids. Where it makes a site's atoms differ, the largest is given. An NQR line leaves out the hyperfine field of that order, which would split it."], "caution": "Some of these results are doubtful; see the notes after them.", "structure": {"cell": {"a": 2.939, "c": 13.193}, "sites": [["V", "2d", "1/3", "2/3", 0.0807], ["V", "2d", "1/3", "2/3", 0.4214], ["Au", "2d", "1/3", "2/3", 0.7491], ["C", "1a", 0, 0, 0], ["N", "1b", 0, 0, 0.5]], "relaxed_in": "r²SCAN", "starting_structure": "a calculated one from the Open Quantum Materials Database"}, "values": {"sites": {"V1": {"Vzz_1e21_V_per_m2": 2.05, "asymmetry": 0.0, "isotope": "51V", "quadrupole_coupling_size_MHz": 2.58, "highest_NQR_line_MHz": 0.552}, "V2": {"Vzz_1e21_V_per_m2": 0.25, "asymmetry": 0.0, "isotope": "51V", "quadrupole_coupling_size_MHz": 0.308, "highest_NQR_line_MHz": 0.066}, "Au": {"Vzz_1e21_V_per_m2": -21.0, "asymmetry": 0.0, "Vzz_axis": "along c", "isotope": "197Au", "quadrupole_coupling_size_MHz": 277, "highest_NQR_line_MHz": 139}, "C": {"Vzz_1e21_V_per_m2": 0.01}, "N": {"Vzz_1e21_V_per_m2": -0.25, "asymmetry": 0.0, "isotope": "14N", "quadrupole_coupling_size_MHz": 0.126, "highest_NQR_line_MHz": 0.095}}}, "ground_state": {"method": "r²SCAN", "program": "dft", "energy_above_hull_meV_per_atom": 49, "magnetic_order": "antiferromagnetic"}, "notes_on_the_results": {"notes": ["By Löwdin's projections in the DFT code, Au's d orbitals hold 9.61 electrons, and dxy + dx²−y² − (dxz + dyz)/2 − dz² is +0.08, with z along the axis of Vzz. These counts move charge from anions to cations, so they compare only between sites with like neighbours, and to about 0.03 electron. A positive imbalance makes Vzz more positive, but uneven p orbitals, which aren't counted, often outweigh it.", "The gradient at Au is less sure than the known error says. Those of linear gold(I) were 11 to 38% too small, and those of square-planar gold(III) up to 1.9 mm/s off, most of all where the measured one is near zero.", "At V1, V2, C and N, a coarser mesh of k-points may change the gradient by up to a quarter, or by 0.04 × 10²¹ V/m² where it is small.", "At C the asymmetry comes out as 0.00. Only Vzz is given as a value, and it shows only that the gradient is near zero, since in a metal so small a one may be mostly the k-mesh's noise.", "The remaining notes are on the crystal's structure and ground state.", "DFT often gives a metal weak moments that the real one lacks, so this one's may not be real."]}, "run_times": {"this_property": ["r²SCAN single point with electric field gradients (8 atoms, 4,500 k-points, spin-polarised): 96 s on 16 vCPUs (Intel Xeon).", "r²SCAN single point with electric field gradients on a coarser k-mesh as a check (8 atoms, 2,420 k-points, spin-polarised): 3.5 min on 4 vCPUs (Intel Xeon).", "r²SCAN single point (8 atoms, 972 k-points, spin-polarised): 2.6 min on 4 vCPUs (AMD EPYC).", "Together these used 50 vCPU-minutes."]}}